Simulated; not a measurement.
{"formula": "Ba2IrPt3Ge4", "space_group": "P-4m2", "property": "Mössbauer parameters", "of": {"nucleus": "193Ir"}, "method": {"name": "r²SCAN", "program": "dft", "known_error": "These runs use the DFT code's usual PAW data, as the ground state did."}, "notes": ["The hyperfine field rests on the calculated magnetic order, leaves out its orbital and dipolar parts, which can be as large, and isn't given as a value. It has hardly been tested at this nucleus, and may be several times off.", "Spin–orbit coupling is left out, which can move the gradients at and beside Ir and Pt. In our tests it moved some heavy elements' by next to nothing, and Bi's in Bi₂Se₃ by over half.", "The gradients are those of the magnetic state, whose order, uneven filling of the orbitals or slight distortion can give a site a gradient or an asymmetry that the structure's symmetry forbids."], "caution": "Some of these results are doubtful; see the notes after them.", "structure": {"cell": {"a": 4.415, "c": 10.602}, "sites": [["Ba", "2g", 0, 0.5, 0.2549], ["Ir", "1a", 0, 0, 0], ["Pt", "1b", 0.5, 0.5, 0], ["Pt", "2g", 0, 0.5, 0.6188], ["Ge", "1c", 0.5, 0.5, 0.5], ["Ge", "1d", 0, 0, 0.5], ["Ge", "2g", 0, 0.5, 0.8795]], "relaxed_in": "r²SCAN", "starting_structure": "a calculated one from the Alexandria database"}, "values": {"sites": {"Ir": {"isomer_shift_mm_per_s": -0.33, "quadrupole_splitting_mm_per_s": -0.32, "contact_hyperfine_field_T": null}}}, "ground_state": {"method": "r²SCAN", "program": "dft", "energy_above_hull_meV_per_atom": 71, "magnetic_order": "antiferromagnetic", "kind_of_order_is_decided_in_this_method": false}, "notes_on_the_results": {"notes": ["The parameters are for atoms at rest. Velocities are for the γ ray of 73 keV. The splitting has the sign of eQVzz, for the ground level's tabulated quadrupole moment Q of +751 mb (Stone, IAEA, INDC(NDS)-0833, 2021).", "At Ir, a coarser mesh of k-points changes the quadrupole splitting by 0.09 mm/s.", "So its gradient, in 10²¹ V/m², isn't given as a value: Vzz = −2.08 along c and η = 0.", "At Ir the calculation gives a contact hyperfine field of size 16.7 T.", "By Löwdin's projections in the DFT code, Ir's d orbitals hold 8.08 electrons, and dxy + dx²−y² − (dxz + dyz)/2 − dz² is −0.26, with z along the axis of Vzz. These counts move charge from anions to cations, so they compare only between sites with like neighbours, and to about 0.03 electron. A positive imbalance makes Vzz more positive, but uneven p orbitals, which aren't counted, often outweigh it.", "The isomer shift is against Ir metal, from the density at the nucleus by a straight line that is fitted to the measured shifts of 7 sites. So few sites make the known error itself unsure, and five of them are complex ions, which we calculated in salts of our own choice.", "The remaining notes are on the crystal's structure and ground state.", "The magnetic order is undecided, since the lowest states are too close to rank with confidence. Only some starts reach its moments, and DFT often gives such a metal moments that the real one lacks, so this one's may not be real.", "Spin–orbit coupling takes the ground state's largest spin moment from 0.23 to 0.16 μB."]}, "run_times": {"this_property": ["r²SCAN single point with electric field gradients (20 atoms, 512 k-points, spin-polarised): 5.7 min on 16 vCPUs (Intel Xeon).", "r²SCAN single point with electric field gradients on a coarser k-mesh as a check (20 atoms, 243 k-points, spin-polarised): 5.2 min on 4 vCPUs (Intel Xeon).", "r²SCAN single point (20 atoms, 243 k-points, spin-polarised): 77 s on 16 vCPUs (AMD EPYC).", "Together these used 2.2 vCPU-hours."]}}